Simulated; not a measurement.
{"formula": "PmTh2Pd", "space_group": "Cmcm", "property": "relaxed structure and formation energy", "method": {"name": "r²SCAN", "program": "our DFT code", "known_error": "On compounds of trivalent lanthanides with 4f in the core in our tests, it missed measured volumes by 1.5% and five formation enthalpies by 0.1 eV per atom on average. Its competing phases and elements may have used any of our builds. Put on one zero, their energies agreed within 0.13 meV per atom in nine of ten, but about one magnetic run in fifty ended in another state."}, "notes": ["A learned potential took the relaxation's first steps, and DFT finished it. No distortion of lower symmetry was looked for, except any that an order of spins or orbitals brings, so the crystal may be unstable against one.", "The hull is built from a list of measured and predicted phases of these elements, in the same method. Most of those were relaxed by a learned potential and then loosely by DFT, which in a few left the potential's cell as it was.", "The density takes Pm's mass number as 145.", "The states at the Fermi level are averaged over about 0.1 eV.", "The formation energy is relative to double hcp Pm, fcc Th and fcc Pd (ferromagnetic in r²SCAN, unlike the real metal; the moments lower that metal by about 10 meV per Pd atom).", "Our list of phases has no other structure of this formula, so none was compared.", "Pm is calculated as trivalent, with its 4f electrons held in the core, so their moment and levels are left out. Its PAW file is pslibrary's, regenerated with an added f projector that was set by agreement with VASP.", "Holding 4f in the core leaves false steps in formation energy from one lanthanide to the next. The energy above the hull mostly cancels these steps. A frozen 4f shell overstates the lanthanides' contraction.", "In our tests on compounds of Th, Pa and U, spin–orbit coupling's change in the formation energy was up to 0.08 eV per atom more positive in VASP than in our DFT code.", "Its values with spin–orbit coupling are our DFT code's without it, plus the changes that VASP finds in r²SCAN, since our DFT code can't add it with our PAW files that hold 4f electrons in the core."], "values": {"formation_energy_eV_per_atom": -0.399, "energy_above_hull_meV_per_atom": 36, "band_gap_eV": 0.0, "states_at_fermi_level_per_eV_per_atom": 1.01, "unenhanced_sommerfeld_coefficient_mJ_per_K2_per_mol_of_atoms": 2.38, "density_g_per_cm3": 10.29, "volume_Å3_per_atom": 28.86, "magnetic_order_without_4f_moments": "none", "formation_energy_with_spin_orbit_eV_per_atom": -0.39, "band_gap_with_spin_orbit_eV": 0.0, "states_at_fermi_level_with_spin_orbit_per_eV_per_atom": 0.99, "dimensions_of_bonding": 3, "is_polar": false, "nearest_neighbours_Å": {"Th–Pd": 2.93, "Pm–Pd": 3.09}, "neighbours": {"Pm": "3 Pd (2 at 3.09 and 1 at 3.51 Å, the nearest two 75° apart), 10 Th (4 at 3.68, 4 at 3.81 and 2 at 3.95 Å) and 2 Pm at 3.74 Å", "Th": "3 Pd (2 at 2.93 and 1 at 3.60 Å, the nearest two 79° apart), 5 Th (1 at 3.40, 2 at 3.47 and 2 at 3.74 Å) and 5 Pm (2 at 3.68, 2 at 3.81 and 1 at 3.95 Å)", "Pd": "6 Th (4 at 2.93 and 2 at 3.60 Å) and 3 Pm (2 at 3.09 and 1 at 3.51 Å)"}, "shortest_distances_of_other_pairs_Å": {"Pd–Pd": 3.74}, "lowest_mixture_of_other_formulas": [{"formula": "PmPd", "space_group": "Cmcm", "share_of_atoms": 0.5, "formation_energy_eV_per_atom": -0.87, "structure_is_by_analogy": true}, {"formula": "Th", "share_of_atoms": 0.5}], "energy_above_that_mixture_meV_per_atom": 36}, "structure": {"cell": {"a": 3.744, "b": 11.933, "c": 10.335}, "sites": [["Pm", "4c", 0, 0.0825, 0.25], ["Th", "8f", 0, 0.3645, 0.0504], ["Pd", "4c", 0, 0.7884, 0.25]], "relaxed_in": "r²SCAN", "before_relaxation": {"source": "a calculated one from the Alexandria database", "space_group": "Cmcm", "cell": {"a": 3.767, "b": 11.945, "c": 10.307}, "sites": [["Pm", "4c", 0, 0.0805, 0.25], ["Th", "8f", 0, 0.364, 0.05], ["Pd", "4c", 0, 0.7861, 0.25]]}}, "notes_on_the_results": {"notes": ["The values with spin–orbit coupling rest on a further run, with no atom moved. All the others leave it out. In our tests on ThN and ThTe, the coupling raised the formation energy by 0.01 eV per atom in our DFT code, but by 0.06 and 0.03 in VASP. The coupling's change in the states at the Fermi level is from a coarse mesh of k-points, which in our tests left it up to 0.06 per eV per atom off.", "Promethium and thorium have no stable isotopes, so this crystal is radioactive.", "No lower state came from starting with parallel or opposed spins."]}, "run_times": {"relaxation_and_ground_state": ["The learned potential PET-OMat, first guess at the structure, which DFT may not use (8 atoms): 28 s on 4 vCPUs (AMD EPYC).", "Our DFT code, r²SCAN single point, 9 runs (8 atoms): from 16 s (180 k-points, light settings) to 61 s (432 k-points) on 4 vCPUs (Intel Xeon), summing to 6.5 min.", "Our DFT code, r²SCAN single point, 2 runs (16 atoms, spin-polarised, light settings): 14 s (90 k-points) and 21 s (96 k-points) on 16 vCPUs (AMD EPYC).", "Our DFT code, r²SCAN relaxation (8 atoms, 160 k-points, 6 steps): 7 s on 16 vCPUs (AMD EPYC).", "Our DFT code, r²SCAN single point with band energies (8 atoms, 192 k-points, bands at 168 k-points): 11 s on 16 vCPUs (AMD EPYC)."]}}